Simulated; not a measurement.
{"subject": "Diffusion of one Mn adatom at a close-packed step of Ag(100)", "series": ["Adatoms at a close-packed step of Ag(100), in which the adatom changes", "Mn adatoms at a close-packed step of metals' fcc (100) faces, in which the substrate's metal changes"], "substrate": "The cell has Ag₈₀ and one adatom, in 11.53 × 13.21 Å at 84°, and is 24.0 Å high. It was cut from the fcc crystal (a = 4.077 Å in r²SCAN+rVV10), with close-packed rows along x, and its lowest 40 atoms are held. The slab is the vicinal (9 1 1) face, whose straight steps have no kinks and lie only four or five rows apart. The clean slab was relaxed in each semilocal method, also from one random shake, which found nothing lower by over 0.02 eV. No other reconstruction was tried, whatever the real face does.", "method": {"r²SCAN+rVV10": "Plane-wave PAW in the DFT code, with a cutoff of 510 eV (the middle of a smooth one), 3 × 3 k-points centred on Γ, Gaussian smearing of 0.15 eV extrapolated to zero, and a dipole correction. Spin is collinear, with a free moment. Each site and saddle is converged to 0.03 eV/Å on DFT's own forces, and each saddle's DFT curvature along its path is negative or nearly zero, unless a doubt says otherwise. Forces had an SCF tolerance of 1e-6 eV an atom, which is looser than the default. Each energy had the default, and the program's search for lower electronic states.", "PBEsol": "Converged in the same way at its own lattice constant (-0.6%), with a cutoff of 420 eV. Its points began at r²SCAN+rVV10's, and it had no search of its own for other sites or paths.", "RPBE": "Converged in the same way at its own lattice constant (+3.3%), with a cutoff of 420 eV. Its points began at r²SCAN+rVV10's, and it had no search of its own for other sites or paths.", "search": "The learned potential PET-OMat-S v1.0.0, corrected to this case's 26 r²SCAN+rVV10 points, proposed the structures. From 19 unlike places it found 4 sites and traced 6 paths between sites, and 1 exchange with one surface atom, of which DFT followed the lowest if it came within about 0.6 eV of the hops. Every energy here is DFT's, but which sites a saddle joins, and the stability of each point in other directions, rest on that corrected potential.", "left_out": "The energies have no zero-point or thermal part, and no spin–orbit coupling. The cell is neutral, and the surface has no defects but those named."}, "known_errors": ["Against 5 measured barriers along steps, r²SCAN+rVV10's median error is 35% (0.27 eV), and against 10 measured Ehrlich–Schwoebel barriers it is 0.15 eV (120% of their mean size), with 0.68 eV the worst. PBEsol's are 39% and 136%, and RPBE's 30% and 98%. Always guessing the median measured value would err by 18% and 0.05 eV (44%), so both miss our marks. It was noticed afterwards that one measured descent probably counts from a trap at the step's brink. Counted so, r²SCAN+rVV10's median error falls to 0.10 eV (85%), which still misses. Real steps have kinks, at which descent can be easier. On flat faces, mostly of metals, r²SCAN+rVV10's barriers have a median error of 26% against 87 measurements, which misses our mark of 20%.", "Against 26 measured adsorption energies of metal atoms, nearly all on metals, r²SCAN+rVV10's median error is 26% (0.53 eV; always guessing the measured median gives 15%), and it binds too strongly in 21. That misses our mark of 10%.", "A harder search from other starts, begun on another potential, was made for 7 random cases of this sort (1 slower one had not ended, and may do worse). It changed none of 27 barriers by over 0.03 eV, and 1 more had a value in only one of the searches. Rearranged structures are only met by chance, and it met one over 0.1 eV below the usual search's lowest in none of those cases.", "In 4 random cases at steps, one more layer with a finer k-mesh and more vacuum changed barriers by a mean of 0.02 eV (4% of their mean size) and at most 0.05 eV, and adsorption energies by a mean of 0.01 eV (1% or less of their mean size) and at most 0.01 eV. It changed one case's Ehrlich–Schwoebel barriers by more, from +0.09 to -0.06 eV by a hop, and from -0.07 to -0.16 by exchange. Wider terraces weren't tried. "], "meanings": "An adsorption energy is from the clean slab and the free atom, and is negative where the atom binds. The terrace's hop runs along the step, between the first and second rows behind the edge's own. A barrier for descending counts from the lowest site at the brink, or from the terrace's if the brink has none. An Ehrlich–Schwoebel barrier is the descent's saddle less that of the terrace's hop. In an exchange the adatom takes the place of an atom of the edge, and pushes it out to the step's foot. Exchange on the terrace and along the foot isn't covered, though on some (100) faces it is the terrace's easier move.", "energies_eV": {"barrier for hopping on the terrace": {"r²SCAN+rVV10": 0.485, "PBEsol": 0.589, "RPBE": 0.452}, "barrier for hopping along the step's foot": {"r²SCAN+rVV10": 0.337, "PBEsol": 0.404, "RPBE": 0.313}, "barrier for descending by a hop": {"r²SCAN+rVV10": 0.684, "PBEsol": 0.814, "RPBE": 0.575}, "Ehrlich–Schwoebel barrier, by a hop": {"r²SCAN+rVV10": 0.295, "PBEsol": 0.318, "RPBE": 0.193}, "barrier for descending by exchange": {"r²SCAN+rVV10": 0.373, "PBEsol": 0.374, "RPBE": 0.235}, "Ehrlich–Schwoebel barrier, by exchange": {"r²SCAN+rVV10": -0.016, "PBEsol": -0.123, "RPBE": -0.147}, "energy at the step's foot, from the terrace": {"r²SCAN+rVV10": -0.395, "PBEsol": -0.417, "RPBE": -0.306}, "adsorption energy at the step's foot": {"r²SCAN+rVV10": -2.708, "PBEsol": -3.002, "RPBE": -1.972}}, "agreement_between_methods": ["The barrier for hopping along the step's foot spans 0.091 eV among these 3 methods, or 26% of their mean size.", "The adsorption energy at the step's foot spans 1.030 eV among these 3 methods, or 40% of their mean size.", "Of descent by a hop and descent by exchange, descent by exchange is lower in r²SCAN+rVV10, PBEsol and RPBE.", "They agree on the sign of each energy that more than one of them gives."], "rates_per_second": {"about": "At 25, 100, 250 and 400 °C, for crossing one copy of that saddle from the site that its barrier counts from, by transition-state theory with no tunnelling or recrossing. Every method takes r²SCAN+rVV10's prefactors, which treat the adatom alone, on a held slab, as a quantum harmonic oscillator. The prefactors haven't been checked against measurements, and an error of 0.1 eV in a barrier changes a rate 49-fold at 25 °C and 5.6-fold at 400 °C.", "hopping on the terrace": {"prefactor": "3.5e12, 3.5e12, 3.5e12, 3.5e12 (from vibrations of 3.3, 3.4 and 4.2 THz at the site, and 3.0 and 4.6 THz across the saddle)", "r²SCAN+rVV10": "2.2e4, 9.8e5, 7.4e7, 8.1e8", "PBEsol": "3.9e2, 3.9e4, 7.4e6, 1.4e8", "RPBE": "8.0e4, 2.7e6, 1.5e8, 1.4e9", "fastest_over_slowest": "2.1e2, 71, 21, 11"}, "hopping along the step's foot": {"prefactor": "3.5e12, 3.4e12, 3.4e12, 3.4e12 (from vibrations of 3.1, 3.8 and 4.3 THz at the site, and 3.1 and 4.7 THz across the saddle)", "r²SCAN+rVV10": "7.0e6, 9.7e7, 1.9e9, 1.0e10", "PBEsol": "5.1e5, 1.2e7, 4.4e8, 3.2e9", "RPBE": "1.8e7, 2.0e8, 3.3e9, 1.6e10", "fastest_over_slowest": "35, 17, 7.5, 4.8"}, "descending by a hop": {"prefactor": "3.8e12, 3.8e12, 3.8e12, 3.8e12 (from vibrations of 3.3, 3.3 and 4.2 THz at the site, and 2.8 and 4.5 THz across the saddle)", "r²SCAN+rVV10": "1.0e1, 2.2e3, 9.7e5, 2.9e7", "PBEsol": "6.6e-2, 3.9e1, 5.4e4, 3.0e6", "RPBE": "7.3e2, 6.5e4, 1.1e7, 1.9e8", "fastest_over_slowest": "1.1e4, 1.7e3, 2.0e2, 62"}, "descending by exchange": {"prefactor": "3.5e12, 3.5e12, 3.5e12, 3.5e12 (assumed to be that for hopping on the terrace, so these rates may be tenfold off or more)", "r²SCAN+rVV10": "1.7e6, 3.2e7, 8.9e8, 5.6e9", "PBEsol": "1.7e6, 3.1e7, 8.7e8, 5.5e9", "RPBE": "3.7e8, 2.3e9, 1.9e10, 6.0e10", "fastest_over_slowest": "2.2e2, 75, 22, 11"}}, "sites_and_saddles_in_r²SCAN+rVV10": {"terrace site": {"nearest_neighbours_A": "1 Ag at 2.68, 1 Ag at 2.69, 2 Ag at 2.70", "distance_beyond_the_edge's_row_A": -4.29, "height_over_the_edge's_row_A": 1.8, "most_displaced_atom_of_the_slab": "Ag, by 0.06 Å", "adatom's_Bader_charge_e": 0.57, "adatom's_Hirshfeld_moment_muB": 4.92, "cell's_moment_muB": 4.96, "change_in_the_work_function_eV": -0.17, "atoms_around_the_adatom_A": "Mn 0.00 0.00 0.00; Ag -1.48 -1.17 -1.91; Ag 1.48 -1.16 -1.92; Ag 1.48 1.71 -1.47; Ag -1.47 1.71 -1.47; Ag 0.00 0.61 -3.71"}, "saddle on the terrace": {"energy_over_the_terrace_site_eV": 0.485, "nearest_neighbours_A": "1 Ag at 2.59, 1 Ag at 2.61", "distance_beyond_the_edge's_row_A": -4.29, "height_over_the_edge's_row_A": 2.15, "most_displaced_atom_of_the_slab": "Ag, by 0.07 Å", "adatom's_Bader_charge_e": 0.5, "adatom's_Hirshfeld_moment_muB": 5.14, "cell's_moment_muB": 5.06, "change_in_the_work_function_eV": -0.24, "adatom's_rough_share_of_the_motion_along_the_path": 0.96, "atoms_around_the_adatom_A": "Mn 0.00 0.00 0.00; Ag 0.00 -1.12 -2.33; Ag 0.00 1.81 -1.87; Ag -2.85 -1.07 -2.24; Ag 2.86 -1.08 -2.24; Ag 2.86 1.74 -1.81; Ag -2.86 1.74 -1.81"}, "site at the brink": {"energy_over_the_terrace_site_eV": 0.096, "nearest_neighbours_A": "1 Ag at 2.67, 1 Ag at 2.68, 2 Ag at 2.72", "distance_beyond_the_edge's_row_A": -1.44, "height_over_the_edge's_row_A": 1.77, "most_displaced_atom_of_the_slab": "Ag, by 0.06 Å", "adatom's_Bader_charge_e": 0.57, "adatom's_Hirshfeld_moment_muB": 4.95, "cell's_moment_muB": 5.15, "change_in_the_work_function_eV": -0.18, "atoms_around_the_adatom_A": "Mn 0.00 0.00 0.00; Ag 1.48 -1.18 -1.89; Ag -1.48 -1.17 -1.90; Ag 1.46 1.73 -1.51; Ag -1.47 1.72 -1.51; Ag 0.00 0.64 -3.69"}, "saddle of the descent by a hop": {"energy_over_the_terrace_site_eV": 0.78, "nearest_neighbours_A": "2 Ag at 2.62", "distance_beyond_the_edge's_row_A": 0.65, "height_over_the_edge's_row_A": 2.06, "most_displaced_atom_of_the_slab": "Ag, by 0.04 Å", "adatom's_Bader_charge_e": 0.49, "adatom's_Hirshfeld_moment_muB": 5.21, "cell's_moment_muB": 5.35, "change_in_the_work_function_eV": -0.31, "adatom's_rough_share_of_the_motion_along_the_path": 0.99, "atoms_around_the_adatom_A": "Mn 0.00 0.00 0.00; Ag -1.47 -0.33 -2.14; Ag 1.48 -0.32 -2.14; Ag 0.00 1.52 -3.75; Ag -1.44 -3.15 -2.51; Ag 1.45 -3.15 -2.51"}, "saddle of the descent by exchange": {"energy_over_the_terrace_site_eV": 0.469, "nearest_neighbours_A": "1 Ag at 2.56, 1 Ag at 2.59, 1 Ag at 2.66, 1 Ag at 2.82", "distance_beyond_the_edge's_row_A": -1.07, "height_over_the_edge's_row_A": 1.17, "most_displaced_atom_of_the_slab": "Ag, by 1.19 Å, with its neighbours 1 Mn at 2.59, 1 Ag at 2.69, 1 Ag at 2.73, 1 Ag at 2.93 Å", "adatom's_Bader_charge_e": 0.66, "adatom's_Hirshfeld_moment_muB": 4.79, "cell's_moment_muB": 5.03, "change_in_the_work_function_eV": -0.09, "adatom's_rough_share_of_the_motion_along_the_path": 0.46, "atoms_around_the_adatom_A": "Mn 0.00 0.00 0.00; Ag -0.99 -1.89 -1.41; Ag -0.94 2.35 -0.57; Ag 2.07 1.37 -0.96; Ag 1.95 -1.56 -1.32; Ag 0.53 0.17 -3.06; Ag -2.26 0.16 -3.08; Ag -3.64 1.30 -0.97; Ag 0.61 3.05 -2.70"}, "site at the step's foot": {"energy_over_the_terrace_site_eV": -0.395, "nearest_neighbours_A": "2 Ag at 2.70, 2 Ag at 2.76, 1 Ag at 2.81", "distance_beyond_the_edge's_row_A": 2.88, "height_over_the_edge's_row_A": -0.14, "most_displaced_atom_of_the_slab": "Ag, by 0.08 Å", "adatom's_Bader_charge_e": 0.63, "adatom's_Hirshfeld_moment_muB": 4.83, "cell's_moment_muB": 4.94, "change_in_the_work_function_eV": -0.1, "atoms_around_the_adatom_A": "Mn 0.00 0.00 0.00; Ag 1.50 -1.05 -1.98; Ag -1.50 -1.05 -1.98; Ag 1.45 1.80 -1.51; Ag -1.45 1.80 -1.51; Ag 0.00 -2.80 -0.30; Ag 0.00 0.66 -3.78; Ag 2.87 -2.85 -0.30; Ag -2.88 -2.85 -0.30"}, "saddle along the step's foot": {"energy_over_the_terrace_site_eV": -0.058, "nearest_neighbours_A": "1 Ag at 2.58, 1 Ag at 2.75, 1 Ag at 2.89, 1 Ag at 2.90", "distance_beyond_the_edge's_row_A": 2.61, "height_over_the_edge's_row_A": 0.22, "most_displaced_atom_of_the_slab": "Ag, by 0.22 Å", "adatom's_Bader_charge_e": 0.59, "adatom's_Hirshfeld_moment_muB": 4.97, "cell's_moment_muB": 5.09, "change_in_the_work_function_eV": -0.12, "adatom's_rough_share_of_the_motion_along_the_path": 0.94, "atoms_around_the_adatom_A": "Mn 0.00 0.00 0.00; Ag -0.01 -0.76 -2.46; Ag -0.01 2.07 -1.80; Ag 1.41 -2.45 -0.59; Ag -1.42 -2.45 -0.59; Ag 2.87 -0.68 -2.23; Ag -2.89 -0.68 -2.23; Ag 2.86 2.13 -1.85; Ag -2.87 2.13 -1.85"}}, "clean_surface": {"work_function_eV": {"r²SCAN+rVV10": 4.22, "PBEsol": 4.33, "RPBE": 3.98}}, "free_atom": {"moment_muB": {"r²SCAN+rVV10": 5.0, "PBEsol": 5.0, "RPBE": 5.0}}, "run_times": ["r²SCAN+rVV10 relaxation of a bulk metal in the DFT code (1 atoms): 8 s on 8 vCPUs (AMD EPYC).", "r²SCAN+rVV10 relaxation of a clean slab (80 atoms): 482 s on 16 vCPUs (AMD EPYC).", "search for sites and paths on the learned potential PET-OMat-S v1.0.0 (81 atoms): 173 s on 8 vCPUs (AMD EPYC).", "r²SCAN+rVV10 single points that steer the search in the DFT code, 7 runs (81 atoms): 22 to 28 s each on one H100.", "search for sites and paths on the learned potential PET-OMat-S v1.0.0, corrected to the DFT points so far, 2 runs (81 atoms): 200 to 270 s each on 8 vCPUs (Intel Xeon).", "r²SCAN+rVV10 points that settle a minimum, and its search for lower states, in the DFT code, 3 runs (81 atoms): 34 s each on one H100.", "r²SCAN+rVV10 points that settle a saddle, and its search for lower states, in the DFT code, 4 runs (81 atoms): 45 to 56 s each on one H100.", "r²SCAN+rVV10 single point of a clean slab, with the search for lower states, in the DFT code (80 atoms): 968 s on 16 vCPUs (AMD EPYC).", "r²SCAN+rVV10 states of a free atom in the DFT code (1 atoms): 39 s on 8 vCPUs (AMD EPYC).", "r²SCAN+rVV10 single points for the adatom's vibrations in the DFT code, 6 runs (81 atoms): 49 to 67 s each on one H100.", "PBEsol relaxation of a bulk metal in the DFT code (1 atoms): 8 s on 8 vCPUs (AMD EPYC).", "PBEsol relaxation of a clean slab, 2 runs (80 atoms): 33 to 220 s each on 16 vCPUs (AMD EPYC).", "PBEsol single point of a clean slab, with the search for lower states, in the DFT code (80 atoms): 230 s on 16 vCPUs (AMD EPYC).", "PBEsol states of a free atom in the DFT code (1 atoms): 10 s on 8 vCPUs (AMD EPYC).", "PBEsol points that settle a minimum, and its search for lower states, in the DFT code, 3 runs (81 atoms): 31 to 38 s each on one H100.", "PBEsol points that settle a saddle, and its search for lower states, in the DFT code, 4 runs (81 atoms): 32 to 49 s each on one H100.", "RPBE relaxation of a bulk metal in the DFT code (1 atoms): 8 s on 8 vCPUs (AMD EPYC).", "RPBE relaxation of a clean slab, 2 runs (80 atoms): 33 to 305 s each on 16 vCPUs (AMD EPYC).", "RPBE single point of a clean slab, with the search for lower states, in the DFT code (80 atoms): 247 s on 16 vCPUs (AMD EPYC).", "RPBE states of a free atom in the DFT code (1 atoms): 13 s on 8 vCPUs (AMD EPYC).", "RPBE points that settle a minimum, and its search for lower states, in the DFT code, 3 runs (81 atoms): 35 to 56 s each on one H100.", "RPBE points that settle a saddle, and its search for lower states, in the DFT code, 4 runs (81 atoms): 35 to 48 s each on one H100."]}